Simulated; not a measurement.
{"formula": "TaS2", "space_group": "Fmm2", "property": "one free layer's structure and bands, and the energy to peel it off the crystal", "method": {"name": "r²SCAN+rVV10", "program": "dft", "known_error": "Layers with moments or a Hubbard U are all but untested against measurement, and in our tests of r²SCAN+rVV10 on others its exfoliation energies lay within the wide scatter of measurements for three crystals and 35% under the one measurement for a fourth, and of gapless layers only graphene has been compared, whose work function it put 0.3 eV too low."}, "notes": ["The layer's values leave out spin–orbit coupling.", "The free layer keeps the order of spins that it has within the crystal, and no other was tried.", "r²SCAN can give a metal moments that the real one lacks, so the layer's may be false, and so may the bands that it has with them.", "The shortest contact between the crystal's layers is S–S.", "The layer was relaxed with about 14 Å of vacuum between its images, keeping its symmetry, and wasn't tested for distortions or unstable vibrations. Its cell is converged to about 0.3% by its stress, with any steps made between relaxations in fixed cells.", "The space group and the ground state are the bulk crystal's, as are the sizes of the errors in the later notes, though their warnings about the method hold for the layer too.", "The remaining notes are on the crystal's structure and ground state.", "The magnetic orders were compared without spin–orbit coupling, which is strong on Ta, and can change which is lowest."], "caution": "Some of these results are doubtful; see the notes after them.", "structure": {"free_layer": {"layer_group_in_its_standard_setting": "p-6m2", "cell": {"a": 3.326, "b": 3.326, "gamma": 120.0}, "columns": ["element", "x", "y", "height_Å", "moment_within_its_sphere_μB"], "atoms": [["Ta", 0.6667, 0.3333, 0.0, 0.32], ["S", 0.0, 0.0, -1.556, 0.03], ["S", 0.0, 0.0, 1.556, 0.03]], "relaxed_in": "r²SCAN+rVV10"}, "bulk_crystal": {"cell": {"a": 3.333, "b": 12.461, "c": 5.749}, "sites": [["Ta", "4a", 0, 0, 0], ["S", "8c", 0, 0.1249, 0.334]], "relaxed_in": "r²SCAN+rVV10", "starting_structure": "a calculated one from the Open Quantum Materials Database"}}, "values": {"exfoliation_energy_meV_per_Å2": 20.7, "exfoliation_energy_meV_per_atom": 66, "exfoliation_energy_from_a_better_stacking_meV_per_Å2": 22.1, "layer_band_gap_eV": 0.0, "layer_states_at_fermi_level_per_eV_per_atom": 0.57, "layer_work_function_eV": 5.93, "layer_magnetic_order": "ferromagnetic", "layer_net_moment_μB_per_formula_unit": 0.7, "layer_thickness_between_outermost_nuclei_Å": 3.11, "layer_strain_when_freed_percent": {"least": -0.2, "greatest": 0.2}, "layer_spacing_in_the_crystal_Å": 6.23, "shortest_contact_between_layers_Å": 3.54}, "ground_state": {"method": "r²SCAN+rVV10", "program": "dft", "energy_above_hull_meV_per_atom": 6, "magnetic_order": "ferromagnetic", "kind_of_order_is_decided_in_this_method": false}, "notes_on_the_results": {"notes": ["By an estimate from runs of rigid layers, the crystal would gain 1.4 meV/Å² by sliding its layers to another stacking.", "The remaining notes are on the crystal's structure and ground state.", "The crystal lies 6 meV per atom above another structure of this formula, a measured one (COD 9007815) in space group P6_3/mmc.", "The magnetic order is undecided, since the lowest states are too close to rank with confidence. DFT often gives a metal weak moments that the real one lacks, so this one's may not be real."]}, "run_times": {"this_property": ["r²SCAN+rVV10 single point, 12 runs (3 atoms, 3,179 k-points, spin-polarised): 22 to 47 s each on 16 vCPUs (AMD EPYC), summing to 6.9 min.", "r²SCAN+rVV10 single point, 2 runs (3 atoms, 289 k-points, spin-polarised, cell with vacuum): 22 to 51 s each on 4 vCPUs (AMD EPYC).", "r²SCAN+rVV10 relaxation in a fixed cell, 2 runs (3 atoms, 289 k-points, spin-polarised, cell with vacuum): 18 s (2 steps) and 20 s (4 steps) on 4 vCPUs (AMD EPYC).", "r²SCAN+rVV10 single point with band energies (3 atoms, 289 k-points, bands at 138 k-points, spin-polarised, cell with vacuum): 11 s on 16 vCPUs (AMD EPYC).", "r²SCAN+rVV10 single point with band energies, 2 runs (3 atoms, 289 k-points, spin-polarised, cell with vacuum): 25 s (bands at 63 k-points) and 34 s (bands at 111 k-points) on 4 vCPUs (AMD EPYC).", "Together these used 2.1 vCPU-hours."]}}